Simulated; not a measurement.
{"formula": "MoS0.229Se1.771", "space_group": "R3m", "property": "random alloy", "of": {"alloy": "Mo(S1-xSex)2", "x": 0.886}, "method": {"name": "r²SCAN+rVV10 on a special quasirandom cell of 105 atoms, at 0 K and without the entropy of mixing; the gap is HSE06's without spin–orbit coupling, self-consistent on one k-point, plus what a dense mesh adds in the end members, and with degenerate band edges averaged", "program": "The DFT code, and icet 4.0 for the arrangement", "known_error": "In our tests on 150 semiconductors to which it gave 1 to 4 eV, HSE06 missed the measured gap by 0.3 eV on average, and was up to about 1 eV too narrow in ionic ones; in 15 alloys, mostly of tetrahedral semiconductors, its bowing was 0.2 eV off on average."}, "notes": ["A point with no name holds a band edge of an end member, and in the alloy may lie on a valley's slope.", "The gap with spin–orbit coupling is HSE06's, less the 0.02 eV that the coupling takes from the end members' gaps in r²SCAN+rVV10, in proportion.", "The distances are means over each shared site's 3 nearest atoms.", "S is spread evenly over 2 kinds of site, though real atoms may prefer one.", "The formation energy is relative to bcc Mo, trigonal Se and orthorhombic S₈.", "Our list of phases has no other structure of this formula, so none was compared.", "Coordinates of k are in the reciprocal axes of the conventional cell."], "structure": {"cell": {"a": 3.292, "c": 19.529}, "sites": [["Mo", "3a", 0, 0, 0], [{"S": 0.114, "Se": 0.886}, "3a", 0, 0, 0.2492], [{"S": 0.114, "Se": 0.886}, "3a", 0, 0, 0.4176]], "relaxed_in": "r²SCAN+rVV10", "starting_structure": "one between the relaxed MoS2 and MoSe2, both begun in the structure of MoS2, which is a measured one from the Crystallography Open Database"}, "values": {"band_gap_eV": 1.42, "band_gap_with_spin_orbit_eV": 1.4, "gap_type": "indirect", "valence_top_at": "zone-boundary point k = (0, 0, 1.5)", "conduction_bottom_at": "near k = (0.18, 0.18, 0)", "least_direct_gap_eV": 1.92, "gaps_to_the_conduction_edge_at_other_points_eV": {"near k = (0.33, 0.34, 0.5)": 1.5, "near k = (0.33, 0.33, 0)": 1.51}, "bowing_at_this_x_eV": 0.02, "end_members_gaps_in_this_structure_eV": {"MoS2": 1.42, "MoSe2": 1.41}, "mixing_energy_meV_per_atom": 0.7, "interaction_parameter_eV_per_shared_site": 0.011, "formation_energy_eV_per_atom": -0.78, "density_g_per_cm3": 6.61, "volume_Å3_per_atom": 20.36, "volume_above_vegards_law_percent": 0.2, "mean_nearest_neighbour_distances_Å": {"Mo–S": 2.41, "Mo–Se": 2.53}}, "ground_state": {"method": "r²SCAN+rVV10", "program": "dft", "energy_above_hull_meV_per_atom": 1}, "notes_on_the_results": {"notes": ["The bowing is of the gap from zone-boundary point k = (0, 0, 1.5) to near k = (0.18, 0.18, 0), which is 1.50 eV in MoS2 and 1.41 in MoSe2.", "The structure is the supercell's average, in MoS2's symmetry, and the atoms lie up to 0.17 Å from its sites. A learned potential took the relaxation's first steps, and DFT finished it."]}, "run_times": {"this_property": ["r²SCAN+rVV10 single point, 4 runs (3 atoms): from 3 s (196 k-points, spin-polarised) to 9 s (280 k-points) on 4 vCPUs (AMD EPYC), summing to 26 s.", "r²SCAN+rVV10 relaxation, 5 runs (3 atoms): from 4 s to 11 s (both of those: 196 k-points, 8 steps) on 4 vCPUs (AMD EPYC), summing to 31 s.", "r²SCAN+rVV10 relaxation (105 atoms, 2×2×2 k-mesh, 6 steps): 3.5 min on 16 vCPUs (AMD EPYC).", "r²SCAN+rVV10 single point with band energies, 7 runs (3 atoms): from 3 s (196 k-points, bands at 38 k-points) to 6 s (35 k-points, bands at 4 k-points) on 4 vCPUs (AMD EPYC), summing to 33 s.", "r²SCAN+rVV10 single point with band energies (105 atoms, 1 k-point, bands at 10 k-points): 1.9 min on 16 vCPUs (AMD EPYC).", "The learned potential PET-MAD, first guess at the structure, which DFT may not use (3 atoms): 15 s on 4 vCPUs (AMD EPYC).", "The learned potential PET-MAD, relaxations of the shaken end members, with the choice of their supercell (105 atoms): 40 s on 4 vCPUs (AMD EPYC).", "HSE06 single point with band energies, 4 runs (3 atoms, bands at 4 k-points): from 10 s (35 k-points) to 15 s (256 k-points) on 16 vCPUs (AMD EPYC), summing to 48 s.", "icet and the learned potential PET-MAD, search for a special quasirandom structure, and its relaxation to start DFT from (105 atoms): 40 s on 4 vCPUs (Intel Xeon).", "r²SCAN+rVV10+SOC single point with band energies, 2 runs (3 atoms, 35 k-points, bands at 4 k-points): 6 s each on 4 vCPUs (AMD EPYC).", "HSE06 single point with unfolded bands (105 atoms, 1 k-point, bands at 4 k-points): 39 min on 32 vCPUs (AMD EPYC).", "Together these used 23 vCPU-hours.", "Its runs, timed or not, include those on its pure end members."]}}